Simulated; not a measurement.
{"formula": "ScMgRh", "space_group": "I4mm", "property": "orbital make-up of the electronic states", "method": {"name": "r²SCAN, with Löwdin's projections of the states", "program": "our DFT code", "known_error": "In our tests on 61 crystals, our DFT code and VASP agreed within 0.05 eV on a centre and 1 point on a share nine times in ten, but another choice of orbitals often changes a share by 10 to 60% of itself, and typically moves a centre by 0.1 eV, or by 0.3 for an early metal's d and 0.7 for a metal's p."}, "notes": ["Our DFT code projects the states on free atoms' orbitals, made orthogonal by Löwdin's method, and our own script averages over energy, so counts and shares are approximate.", "A shell's centre is the mean energy of the middle 80% of its filled states, over all its element's atoms, and its marks are the means around their 10% and 90% points. Its count includes its share of the bonds, so a formally empty shell has one too.", "Energies are from the Fermi level, and states are counted down to −12 eV, or −17 for Sc 3d. A shell may have gaps between its marks, so its centre is a mean and needn't be a level. Weight in a distant band can pull a mark far out, and the centre too.", "Densities of states are of both spins, and are converged to about 5%, except beside narrow peaks and in dips. Those at the Fermi level are averaged over about 0.1 eV, so beside a steep edge they take in its tail.", "The rest of the states lies in shells that aren't named, such as most elements' outer s, or in no orbital, as between the atoms. Most metals' empty p shells aren't projected on, so their neighbours' counts and shares take in part of that weight.", "The d shell of Sc is wide enough to take in part of the neighbours' states, so its weight in the filled states and at the Fermi level can be too high."], "structure": {"cell": {"a": 3.211, "c": 10.728}, "sites": [["Sc", "2a", 0, 0, 0], ["Mg", "2a", 0, 0, 0.2805], ["Rh", "2a", 0, 0, 0.6339]], "relaxed_in": "r²SCAN", "starting_structure": "a calculated one from the Alexandria database"}, "values": {"filled_shells": {"Sc 3d": {"electrons_per_atom": 1.9, "centre_eV": -2.03, "lower_mark_eV": -3.8, "upper_mark_eV": -0.3}, "Rh 4d": {"electrons_per_atom": 8.6, "centre_eV": -2.75, "lower_mark_eV": -3.9, "upper_mark_eV": -1.7}}, "states_at_the_fermi_level_per_eV_per_atom": 0.2, "mean_states_per_eV_per_atom_in_ranges_from_the_fermi_level": {"−1.5 to 0 eV": 0.44, "−0.3 to 0 eV": 0.37, "0 to 0.3 eV": 0.32, "0 to 1.5 eV": 0.77}, "shares_at_the_fermi_level_percent": {"Sc 3d": 53, "Rh 4d": 18, "the rest": 29}, "states_at_the_fermi_level_per_eV_per_atom_of_its_element": {"Sc 3d": 0.31, "Rh 4d": 0.11}}, "ground_state": {"method": "r²SCAN", "program": "our DFT code", "energy_above_hull_meV_per_atom": 100, "magnetic_order": "none"}, "notes_on_the_results": {"notes": ["Within 1.5 eV of the Fermi level the density of states, per eV and atom and averaged over about 0.1 eV, is highest (1.23) at +1.15 eV. Within 1.5 eV of the Fermi level it is lowest (0.16) at +0.05 eV."]}, "run_times": {"this_property": ["Our DFT code, r²SCAN single point with density of states (3 atoms, 12×12×12 k-mesh, 21×21×21 k-mesh for the density of states): 81 s on 4 vCPUs (Intel Xeon)."]}}